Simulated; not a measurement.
{"film": "Ir", "face": "Ir(111)", "precursor": "Ir(Me-amd)(CO)2", "co_reactants": ["NH3", "H2"], "abbreviations": {"HMe-amd": "N,N'-dimethylacetamidine, C4H10N2", "Me-amd": "N,N'-dimethylacetamidinate, C4H9N2"}, "about": "A calculated cycle of thermal atomic layer deposition (ALD), in growth on one face of the film itself, so it says nothing of nucleation on another material. Its values are calculated, and use a measurement only where they say so. The precursor and the process may never have been tried, and volatility wasn't calculated. * marks an adsorbed species, (g) a gas and (s) a solid. Formulas show which atoms are joined, and no multiple bonds.", "caveat": "In rev-vdW-DF2's tests of this slab with Cl, CO and an adatom, a finer k-mesh than the energies' moved an energy of adsorption by up to 0.02 eV (1.0%), a wider cell (where the site was the same) by 0.05 eV (2.3%), and more held layers by 0.06 eV (2.9%), where the percentages are of those energies' mean size.", "series": ["Thermal ALD on Ir(111) with NH3 and then H2, in which the metal's precursor changes", "Thermal ALD on Ir(111) from Ir(Me-amd)(CO)2, in which the co-reactant changes", "Thermal ALD from Ir(Me-amd)(CO)2 and NH3 and then H2, in which the film or its face changes"], "conditions": "Ir(Me-amd)(CO)2 at 10 Pa for 2 s, then NH3 at 100 Pa for 10 s, then H2 at 100 Pa for 10 s, each followed by 5 s in vacuum.", "method": {"slab": "The slab was cut from the crystal at rev-vdW-DF2's lattice (a = 3.859 Å), and is 11.1 Å thick, with its lowest 67% of atoms held.", "dft": "Plane-wave PAW DFT in our DFT code. Each adsorbed fragment and each step was calculated alone on a slab about 11 to 14 Å wide. Learned potentials proposed poses and paths, and rev-vdW-DF2 gave the structures and the adsorbates' harmonic vibrations. r²SCAN+rVV10, optB88-vdW and RPBE are single points on those. optB88-vdW is close kin to rev-vdW-DF2, so their agreement shows little. RPBE has no dispersion, and can leave a molecule unbound on those structures, which acts as a false barrier to its landing, so its kinetics means little for bulky precursors.", "network": "The steps were listed by rule: the loss of each ligand, the scissions of small fragments, chosen transfers of H and of ligands, and the ways to volatile products. A step outside that list may be faster. A metal complex or silane that any of our cycles doses is taken only in the pose in which it lands, even where a step makes it on the face. Some have a form that is lower by 0.2 to about 2 eV, so such a step can be far too slow. A larger ligand breaks down only by the one or two routes that a rough search with the learned potential PET-MAD found easiest, and takes H in one order. That choice matters: for one Ru precursor, adding other cycles' carbon fragments cut the growth 7 to 600 times, and the precursor's own deposition thousands of times.", "rates": "Harmonic transition-state theory, on the adsorbates' own modes less a saddle's lowest, with those under 50 cm⁻¹ raised to that, and ideal gases with their full entropy. There's no tunnelling, and equivalent paths count once. Diffusion and a molecule's landing in its adsorbed state are assumed to have no barrier. An atom joins or leaves a solid, with no barrier, as a bare adatom. On a flat face a lone one usually lies well above the solid, so the last ligand may leave more easily at a real step or island. A metal atom can also do so with one of the face's O, as at a kink, and in a further run with one halogen. Either can give etching, which may or may not be real. Where DFT's layers of a compound film's own elements, or of Al or Zn, gather into islands, atoms also pass straight between those and the solids, which can speed etching as well as growth, though a step's values are a lone adatom's. Other atoms first have to leave theirs.", "simulation": "Our own mean-field rate equations, with 15 sites a nm² and nothing fitted to measurements, ran from the clean face for up to 100 cycles. Residues can go on building up for thousands, so even a growth that isn't marked as still changing may later fall, or stop. By-products never return, one with a metal, Si or B but no C or H leaves no faster than its vapour pressure in that functional allows (where it isn't also a reactant, and the calculated solids and 100 Pa of O2 can make it up; RPBE's is often many powers of ten above the others', and can give false etching), and the face keeps its structure. In a cycle, residues stay on top and block the face, and a solid that their chemical potentials favour is only noted. The precursor was also run by itself, on the steps that all its cycles on this face share, and once more with its metal's carbides, nitrides, oxides and phosphides free to grow and one atomic layer of the film within reach. Any carbon of its own can also become graphite, with no barrier, in a third such run, and in no other. In those three its own O, and its N except on a nitride, are crowded as its other fragments are. No other solid has a surface of its own, so the model can miss the growth of an oxide that ends a real window. The cycles ended sooner only where they repeated exactly, or were very slow to integrate. Any others are marked as still changing if their deposit varied by over 5% plus 0.005 atoms a nm² in the last 30, unless they swing. A swing's mean can depend on the time steps. Bare foreign adatoms that are under 1e-20 a site name no solid, unless the face also holds islands of them, or bare carbon chains.", "crowding": "A fragment's binding weakens as in DFT's layers of it, or of one with the same two or more atoms other than H, and steeply beyond the densest, which a small cell can make too sharp for a large ligand. Any other, and NH3, is raised by the layer's spreading pressure times its van der Waals footprint, and if it's volatile by at most its binding. Any attraction in DFT's layers is left out, unless single atoms gather into islands. A gas with a calculated vapour pressure counts as volatile above 1e-4 Pa, a sharp switch that can itself start or stop the growth. Only this cycle's own layers lend their curves, so another cycle on this face may crowd the same fragment differently. A molecule that may lie on top of the layer takes almost no room, so one that evaporates slowly can pile up past a layer. A metal complex's saddle is raised as its reactants are, and any other by the mean of its two sides. There are no hydrogen bonds between unlike species, so NH3 and H2O are hindered too much. In 5678 of our rev-vdW-DF2 calculations of a fragment or a saddle in a layer of another, made after this rule was chosen, the mean rise was 0.52 eV, and 0.80 eV by this rule, whose mean error was 0.50 eV (77% of the rises' mean size). 40% of those layers were of O, CO, Cl or F, and 75% on pure metals. A full layer can jam, since a step's products need their whole size in it, which can give a false lack of growth. Growth can be very sensitive to those sizes: making one residue 7% smaller cut one cycle's a hundredfold, and giving fragments that differ only in H their own sizes, in place of one, moved some onsets by over 200 K, in several functionals alike. The model also assumes that H crowds only H, that bare metal atoms crowd only each other, that a co-reactant's own O, N, halogen, Si, B, Al or Zn species crowd only each other (but for O beside a halide or oxide precursor), and that all the rest crowd each other. In DFT's layers those groups do crowd each other. The assumption stands in for a real layer's defects and for reactions on top of it, so the groups' amounts can add up to more than a real face holds. One further run has a single group. Where a layer was calculated in two cells, and its lone fragment binds more strongly in the wider one than in the narrower, that gain is left out, as is any smaller repulsion."}, "checks_against_measurements": ["This model missed our pass mark against published processes (70% of each outcome right, and temperatures within 50 K, better than guessing their median and 75% in order). So did an earlier version, whose cases guided its changes. It ran at its own doses, on flat faces, and is fitted to no case, but wasn't built blind to any. Growth counted, self-limited or not, at any temperature that the paper tried, unless one foreign solid stayed favoured. The figures are rev-vdW-DF2's. Its new cases are too few for a pass. Of 6 processes that grew the metal, it grew it in 3, but all of those are just old cases with one more dose. In 6 that grew an oxide or a nitride, it grew no metal, but nothing else either. For 7 precursors, its temperatures of decomposition were a mean 219 K from the published ones (42% of the absolute temperature; +162 K with its sign), or 120 K (23%; +40 K) if their carbon can become graphite, against 85 K for guessing their median. Many of the published ones are only upper bounds, and one is disputed. On the old cases, which are no test of the changes, it grew the metal in 19 of the 24 that did (RPBE in 4, and rev-vdW-DF2 in 2 if every adsorbate crowds every other), and wrongly in 3 of the 11 that didn't. It was off by 78 K (16%; +58 K) in 18 lowest reported temperatures of growth, against 47 K for guessing, and by 267 K (50%; +255 K) in 8 of decomposition, or 126 K (24%; +37 K) with graphite, against 86 K. Temperatures outside 50 to 650 °C count as those ends, and without graphite 9 of the 15 precursors didn't decompose below 650 °C. Most of the processes that grew the metal burn the ligands of Ru, Rh or Ir, and none confirms the model's growth from a chloride, or of a silicide or an aluminide.", "Against the tabulated enthalpies of 26 whole reactions of 12 precursors (halides, carbonyls and RuO₄), for each molecule of precursor, the mean absolute error was 1.57 eV (47% of the mean size) in rev-vdW-DF2, 1.59 (47%) in r²SCAN+rVV10, 1.94 (57%) in optB88-vdW and 1.76 (52%) in RPBE. Every one was too far uphill in every method, so the methods' spread doesn't show this error. VASP repeated three of them in all but RPBE, and was a further 0.05 to 0.36 eV uphill (2% to 13% of the error). In rev-vdW-DF2, 93 differences between them of over 0.3 eV (5.1 on average) were 15% off, and 95% had the right sign. So rev-vdW-DF2 missed our pass mark (0.5 eV and 15%). For 3 that burn two precursors' ligands, the mean absolute error was 5.53 eV (8.9% of the mean size) in rev-vdW-DF2, 4.46 (7.1%) in r²SCAN+rVV10, 5.67 (9.1%) in optB88-vdW and 4.88 (7.8%) in RPBE. So rev-vdW-DF2 missed our pass mark (the same).", "Against 15 barriers of small molecules on Ru, Rh, Ir and NiAl, derived from measurements (three are those of functionals that match molecular beams, one of them RPBE), the mean absolute error was 0.41 eV (46% of the mean size) in rev-vdW-DF2, 0.50 (55%) in r²SCAN+rVV10, 0.35 (39%) in optB88-vdW and 0.16 (18%) in RPBE. On average rev-vdW-DF2 put the 7 from the gas 0.56 eV (77%) too low, the 5 splittings on the surface 0.29 eV (31%) too low and the 3 recombinations 0.28 eV (22%) too high. In rev-vdW-DF2, 29 differences between them of over 0.2 eV (0.87 on average) were 58% off, and 86% had the right sign. So rev-vdW-DF2 missed our pass mark (0.2 eV and 25%, with differences under 50% off and 85% right in sign). RPBE met it. Trends between faces are barely tested. No measured case had a halogen, a precursor or a large ligand, or was on Mo or a silicide.", "Against 9 binding energies of H, O and small molecules on Ru, Rh and Ir, derived from measurements, the mean absolute error was 0.33 eV (29% of the mean size) in rev-vdW-DF2, 0.49 (43%) in r²SCAN+rVV10, 0.33 (29%) in optB88-vdW and 0.29 (25%) in RPBE. In rev-vdW-DF2, all of them were too strong. RPBE's error is mostly that of NH₃ and two alkanes, which it binds too weakly or not at all. In rev-vdW-DF2, 7 differences between them of over 0.2 eV (0.61 on average) were 25% off, and 100% had the right sign. So rev-vdW-DF2 missed our pass mark (0.2 eV and 25%, with differences under 50% off and 85% right in sign). Trends between faces are barely tested. No measured case had a halogen, a precursor or a large ligand, or was on Mo or a compound."], "this_network": {"fragments": 87, "steps": {"with a saddle": 143, "with an estimated top": 1}, "layers": 17}, "how_steps_are_given": "Each functional's list is the reaction energy and the barrier (electronic, in eV), and log10 of the rate constant per second at 200, 300 and 400 °C. All are for the bare face, and count from reactants that lie apart, so crowding changes them. A rate is the constant times each reactant's coverage, and a landing's is for one site at its dose's pressure. The bonds and the prefactor are rev-vdW-DF2's, and the prefactor goes with the electronic barrier at 300 °C. The lists of fastest steps rank only scissions, chosen transfers and desorption, and not additions or most other reverse steps, which may be faster.", "cycle": {"simulation": "rev-vdW-DF2's at 275 °C", "outcome": "self-limited growth", "its last cycle's balance for each Ir atom, to two figures, without traces but with side reactions, which an endless supply of gas can make huge": "Ir(Me-amd)(CO)2(g) + 0.52 NH3(g) → Ir(s) + 0.51 CH3NC(CH3)NCH2(g) + 0.49 CH3CN(g) + 0.99 HCN(g) + 2 CO(g) + 2 H2(g)", "doubt": "For its gases to leave at 275 °C, the model's crowding has to weaken their binding: CH3NC(CH3)NCH2's by at least 1.0 eV. On a real face they may stay, or react in another way.", "route": "One closed route along that cycle's net flows, for one unit of Ir. Others run beside it, so its net reaction needn't be the balance. On balance this route takes up no NH3 and H2.", "net": {"reaction": "Ir(Me-amd)(CO)2(g) → Ir(s) + CH3NC(CH3)NCH2(g) + 2 CO(g) + 1/2 H2(g)", "electronic energy, and free energy at 200, 300 and 400 °C with each gas at 1 bar, in eV": {"rev-vdW-DF2": [2.55, 0.64, 0.3, -0.04], "r²SCAN+rVV10": [2.72, 0.8, 0.46, 0.12], "optB88-vdW": [2.55, 0.63, 0.29, -0.05], "RPBE": [2.53, 0.61, 0.27, -0.07]}, "agreement": "The functionals agree on the sign at 300 °C, where they differ by up to 0.19 eV, or 58% of its mean size.", "by_other_methods": {"about": "Enthalpy at 298 K, partly from measurement. The gases and the solid's free atoms are in each method, in Gaussians, with rev-vdW-DF2's vibrations. The atoms condense by their elements' measured enthalpies of sublimation (CRC Handbook, 2000), and a compound forms from its elements in rev-vdW-DF2. It has no spin–orbit coupling, whose lowering of a heavy atom would put deposition further downhill. No rate or simulation uses it. Against the tabulated enthalpies of 12 reductions of gaseous halides and oxides by H₂, the mean absolute error was 0.46 eV (20% of the mean size) in ωB97M-V, 0.55 (23%) in ωB97M(2) and 0.35 (15%) in CCSD(T). So ωB97M-V missed our pass mark (0.5 eV and 15%). On the 26 reactions by which the slabs' methods were checked, the mean absolute error was 0.72 eV (21% of the mean size) in ωB97M-V, 0.85 (25%) in ωB97M(2) and 0.32 (9.4%) in CCSD(T). On the 3 that burn ligands, the mean absolute error was 1.68 eV (2.7% of the mean size) in ωB97M-V, 1.68 (2.7%) in ωB97M(2) and 0.32 (2.1%) in CCSD(T) (on the 1 that gave a value). No scored case had Rh or Ir.", "enthalpy_at_25_°C_eV": {"CCSD(T)": 2.01, "ωB97M-V": 1.7, "ωB97M(2)": 2.52}}}, "doses": [{"dose": "Ir(Me-amd)(CO)2", "sum": "Ir(Me-amd)(CO)2(g) → Ir(s) + CH3NC(CH3)NCH2(g) + 2 CO(g) + 1/2 H2(g)", "steps": [{"step": "Ir(Me-amd)(CO)2(g) → Ir(Me-amd)(CO)2*", "rev-vdW-DF2": [-3.39, 0.0, 3.6, 3.6, 3.6], "r²SCAN+rVV10": [-3.96, 0.0, 3.6, 3.6, 3.6], "optB88-vdW": [-3.36, 0.0, 3.6, 3.6, 3.6], "RPBE": [-1.46, 0.0, 3.6, 3.6, 3.6]}, {"step": "Ir(Me-amd)(CO)2* → Ir(Me-amd)(CO)* + CO*", "rev-vdW-DF2": [-0.36, 0.07, 8.9, 9.0, 9.0], "r²SCAN+rVV10": [-0.52, 0.0, 10.0, 9.9, 9.8], "optB88-vdW": [-0.37, 0.14, 8.1, 8.3, 8.4], "RPBE": [0.11, 0.82, 0.9, 2.3, 3.4], "bonds_at_the_saddle": "Ir–C 2.39 Å", "log10_prefactor": 9.5}, {"step": "Ir(Me-amd)(CO)* → Ir(CO)* + Me-amd*", "rev-vdW-DF2": [0.19, 0.23, 11.0, 11.5, 11.8], "r²SCAN+rVV10": [0.24, 0.27, 10.5, 11.1, 11.4], "optB88-vdW": [0.18, 0.19, 11.4, 11.7, 12.0], "RPBE": [-0.14, 0.07, 12.7, 12.8, 12.9], "bonds_at_the_saddle": "Ir–N 2.65 Å", "log10_prefactor": 13.4}, {"step": "Me-amd* → CH3NC(CH3)NCH2* + H*", "rev-vdW-DF2": [-0.35, 0.68, 7.0, 8.0, 8.8], "r²SCAN+rVV10": [-0.44, 0.63, 7.5, 8.5, 9.2], "optB88-vdW": [-0.25, 0.82, 5.5, 6.8, 7.7], "RPBE": [-0.11, 0.92, 4.4, 5.9, 7.0], "bonds_at_the_saddle": "C–H 1.41 Å", "log10_prefactor": 14.0}, {"step": "CH3NC(CH3)NCH2* → CH3NC(CH3)NCH2(g)", "rev-vdW-DF2": [3.32, 3.32, -14.9, -9.0, -4.8], "r²SCAN+rVV10": [3.77, 3.77, -19.8, -13.0, -8.2], "optB88-vdW": [3.23, 3.23, -13.9, -8.1, -4.1], "RPBE": [1.62, 1.62, 3.2, 6.0, 8.0], "log10_prefactor": 20.2}, {"step": "Ir(CO)* → Ir* + CO*", "rev-vdW-DF2": [0.11, 0.48, 7.4, 8.2, 8.8], "r²SCAN+rVV10": [0.08, 0.45, 7.6, 8.4, 9.0], "optB88-vdW": [0.12, 0.52, 6.9, 7.9, 8.5], "RPBE": [0.26, 0.73, 4.7, 6.0, 7.0], "bonds_at_the_saddle": "Ir–C 2.27 Å", "log10_prefactor": 12.4}, {"step": "CO* → CO(g)", "times": "2", "rev-vdW-DF2": [2.18, 2.18, -6.5, -2.7, 0.0], "r²SCAN+rVV10": [2.43, 2.43, -9.2, -4.8, -1.8], "optB88-vdW": [2.13, 2.13, -6.0, -2.3, 0.4], "RPBE": [1.8, 1.8, -2.5, 0.7, 2.9], "log10_prefactor": 16.5}, {"step": "2 H* → H2*", "times": "1/2", "rev-vdW-DF2": [0.96, 1.01, 4.0, 6.0, 7.3], "r²SCAN+rVV10": [1.18, 1.19, 2.2, 4.4, 6.0], "optB88-vdW": [0.88, 0.95, 4.7, 6.5, 7.8], "RPBE": [0.77, 0.93, 4.9, 6.7, 7.9], "bonds_at_the_saddle": "H–H 0.76 Å", "log10_prefactor": 14.9}, {"step": "H2* → H2(g)", "times": "1/2", "rev-vdW-DF2": [0.05, 0.05, 11.1, 11.0, 11.0], "r²SCAN+rVV10": [0.06, 0.06, 11.0, 10.9, 10.9], "optB88-vdW": [0.06, 0.06, 11.0, 10.9, 10.9], "RPBE": [-0.02, 0.0, 11.8, 11.6, 11.5], "log10_prefactor": 11.4}, {"step": "Ir* → Ir(s)", "reaction_energy_eV": {"rev-vdW-DF2": -1.83, "r²SCAN+rVV10": -1.93, "optB88-vdW": -1.73, "RPBE": -1.72}}]}]}, "competing_reactions": {"fastest_steps_of_each_reactant_and_ligand": {"Ir(Me-amd)(CO)2*": [{"step": "Ir(Me-amd)(CO)2* → Ir(Me-amd)(CO)* + CO*", "values": "as above"}, {"step": "Ir(Me-amd)(CO)2* → Ir(CO)2* + Me-amd*", "note": "Its top is the highest of several saddles.", "rev-vdW-DF2": [-0.12, 0.31, 7.0, 7.6, 8.0], "r²SCAN+rVV10": [-0.17, 0.24, 7.7, 8.2, 8.5], "optB88-vdW": [-0.16, 0.33, 6.8, 7.4, 7.9], "RPBE": [-0.07, 0.81, 1.7, 3.2, 4.3], "bonds_at_the_saddle": "Ir–N 2.21 Å", "log10_prefactor": 10.3}, {"step": "Ir(Me-amd)(CO)2* → Ir(CH3NC(CH3)NCH2)(CO)2* + H*", "rev-vdW-DF2": [-0.35, 0.47, 6.1, 6.7, 7.1], "r²SCAN+rVV10": [-0.49, 0.4, 6.9, 7.3, 7.6], "optB88-vdW": [-0.21, 0.52, 5.6, 6.3, 6.8], "RPBE": [0.4, 1.27, -2.5, -0.4, 1.1], "bonds_at_the_saddle": "C–H 1.64 Å", "log10_prefactor": 10.8}, {"step": "Ir(Me-amd)(CO)2* → Ir(Me-amd)(CO)2(g)", "rev-vdW-DF2": [3.39, 3.39, -16.7, -10.5, -6.2], "r²SCAN+rVV10": [3.96, 3.96, -22.7, -15.5, -10.4], "optB88-vdW": [3.36, 3.36, -16.3, -10.2, -6.0], "RPBE": [1.46, 1.46, 3.9, 6.5, 8.3], "log10_prefactor": 19.3}], "NH3*": [{"step": "NH3* → NH3(g)", "rev-vdW-DF2": [1.3, 1.3, 2.8, 4.9, 6.5], "r²SCAN+rVV10": [1.48, 1.48, 0.9, 3.4, 5.2], "optB88-vdW": [1.28, 1.28, 3.1, 5.2, 6.7], "RPBE": [0.74, 0.74, 8.8, 9.9, 10.7], "log10_prefactor": 16.4}, {"step": "NH3* + O* → NH2* + OH*", "rev-vdW-DF2": [0.56, 1.03, 2.9, 4.5, 5.7], "r²SCAN+rVV10": [0.54, 1.13, 1.8, 3.6, 4.9], "optB88-vdW": [0.59, 1.02, 3.0, 4.6, 5.8], "RPBE": [0.64, 0.96, 3.6, 5.1, 6.2], "bonds_at_the_saddle": "N–H 1.41 Å, H–O 1.12 Å", "log10_prefactor": 13.6}, {"step": "Me-amd* + NH3* → HMe-amd* + NH2*", "rev-vdW-DF2": [0.44, 0.85, 3.0, 4.3, 5.2], "r²SCAN+rVV10": [0.42, 0.9, 2.5, 3.9, 4.8], "optB88-vdW": [0.54, 0.93, 2.2, 3.6, 4.6], "RPBE": [0.88, 1.29, -1.6, 0.4, 1.9], "bonds_at_the_saddle": "N–H 1.40 Å, N–H 1.24 Å", "log10_prefactor": 11.8}, {"step": "NH3* → NH2* + H*", "rev-vdW-DF2": [0.3, 1.32, 0.7, 2.7, 4.2], "r²SCAN+rVV10": [0.25, 1.41, -0.3, 2.0, 3.6], "optB88-vdW": [0.33, 1.33, 0.5, 2.6, 4.1], "RPBE": [0.44, 1.38, 0.0, 2.2, 3.8], "bonds_at_the_saddle": "N–H 1.66 Å", "log10_prefactor": 14.3}], "H2*": [{"step": "H2* → H2(g)", "values": "as above"}, {"step": "H2* → 2 H*", "rev-vdW-DF2": [-0.96, 0.06, 10.7, 10.8, 10.9], "r²SCAN+rVV10": [-1.18, 0.0, 11.3, 11.3, 11.3], "optB88-vdW": [-0.88, 0.07, 10.6, 10.7, 10.8], "RPBE": [-0.77, 0.16, 9.6, 9.9, 10.1], "bonds_at_the_saddle": "H–H 0.76 Å", "log10_prefactor": 11.3}], "Me-amd*": [{"step": "Me-amd* → CH3NC(CH3)NCH2* + H*", "values": "as above"}, {"step": "Me-amd* + NH3* → HMe-amd* + NH2*", "values": "as above"}], "CO*": [{"step": "CO* → CO(g)", "values": "as above"}, {"step": "CO* → C* + O*", "rev-vdW-DF2": [1.25, 3.12, -20.5, -14.8, -10.8], "r²SCAN+rVV10": [1.18, 3.24, -21.8, -15.9, -11.8], "optB88-vdW": [1.36, 3.23, -21.7, -15.8, -11.7], "RPBE": [1.66, 3.49, -24.5, -18.1, -13.6], "bonds_at_the_saddle": "C–O 1.82 Å", "log10_prefactor": 12.6}]}, "the_precursor_alone": {"about": "One dose and purge of the precursor on the clean face at 400 °C, in rev-vdW-DF2's simulation.", "gases_given_off_less_taken_up_per_nm2": {"CO(g)": 350, "Ir(Me-amd)(CO)2(g)": -180, "H2(g)": 150, "CH3NC(CH3)NCH2(g)": 140, "HCN(g)": 39, "CH3CN(g)": 38, "C2H2(g)": 16}, "left_on_each_nm2": {"C*": 3.0, "CH*": 1.3, "C2*": 1.0, "CHC*": 0.31}, "one_of_its_routes": "Ir(Me-amd)(CO)2(g) → Ir(s) + CH3NC(CH3)NCH2(g) + 2 CO(g) + 1/2 H2(g)", "steps": [{"step": "Ir(Me-amd)(CO)2(g) → Ir(Me-amd)(CO)2*", "values": "as above"}, {"step": "Ir(Me-amd)(CO)2* → Ir(Me-amd)(CO)* + CO*", "values": "as above"}, {"step": "Ir(Me-amd)(CO)* → Ir(Me-amd)* + CO*", "rev-vdW-DF2": [0.04, 0.57, 8.9, 9.9, 10.7], "r²SCAN+rVV10": [0.1, 0.67, 7.8, 9.1, 10.0], "optB88-vdW": [0.02, 0.54, 9.3, 10.3, 11.0], "RPBE": [-0.7, 0.0, 13.0, 13.1, 13.1], "bonds_at_the_saddle": "Ir–C 2.47 Å", "log10_prefactor": 15.0}, {"step": "Ir(Me-amd)* → Ir* + Me-amd*", "rev-vdW-DF2": [0.26, 0.58, 4.8, 5.9, 6.6], "r²SCAN+rVV10": [0.22, 0.55, 5.0, 6.0, 6.8], "optB88-vdW": [0.27, 0.55, 5.0, 6.0, 6.8], "RPBE": [0.82, 1.25, -2.4, -0.1, 1.6], "bonds_at_the_saddle": "Ir–N 2.60 Å", "log10_prefactor": 10.9}, {"step": "Me-amd* → CH3NC(CH3)NCH2* + H*", "values": "as above"}, {"step": "CH3NC(CH3)NCH2* → CH3NC(CH3)NCH2(g)", "values": "as above"}, {"step": "CO* → CO(g)", "times": "2", "values": "as above"}, {"step": "2 H* → H2*", "times": "1/2", "values": "as above"}, {"step": "H2* → H2(g)", "times": "1/2", "values": "as above"}, {"step": "Ir* → Ir(s)", "values": "as above"}]}, "by_thermodynamics": {"about": "Each reactant's most favourable overall reaction by itself or with the film, whatever its rate, among the calculated solids and this network's gases, by rev-vdW-DF2's free energy at 300 °C.", "Ir(Me-amd)(CO)2": {"reaction": "Ir(Me-amd)(CO)2(g) → Ir(s) + 11/4 C(s) + CO2(g) + N2(g) + 9/4 CH4(g)", "electronic energy, and free energy at 200, 300 and 400 °C with each gas at 1 bar, in eV": {"rev-vdW-DF2": [-2.71, -4.66, -5.02, -5.37], "r²SCAN+rVV10": [-2.84, -4.79, -5.15, -5.5], "optB88-vdW": [-2.67, -4.62, -4.98, -5.33], "RPBE": [-2.54, -4.49, -4.85, -5.2]}, "agreement": "The functionals agree on the sign at 300 °C, where they differ by up to 0.30 eV, or 6% of its mean size."}, "NH3": {"reaction": "NH3(g) → 3/2 H2(g) + 1/2 N2(g)", "electronic energy, and free energy at 200, 300 and 400 °C with each gas at 1 bar, in eV": {"rev-vdW-DF2": [0.84, -0.01, -0.12, -0.24], "r²SCAN+rVV10": [0.99, 0.14, 0.03, -0.09], "optB88-vdW": [0.77, -0.08, -0.19, -0.31], "RPBE": [0.8, -0.05, -0.16, -0.28]}, "agreement": "The functionals disagree on the sign at 300 °C, where they differ by up to 0.22 eV, or 176% of its mean size."}, "H2": "none"}, "decomposition_in_the_gas": {"method": "Single points in Gaussian bases in our DFT code, on PBE0-D3(BJ) structures, for the single steps that a search with the learned potential OrbMol-v2 found likeliest. Saddles have transition-state theory's rates, and bonds that break without one a ceiling, from rejoining at every collision. The rates are for 10 Pa of the vapour in 100 Pa of N2, and are forward ones alone, so less is lost where the products rejoin. Surfaces, chains and routes of several steps aren't counted, and can be far faster. Against 5 measured rates of silanes' and aluminium alkyls' eliminations at high pressure, the rates were off by a mean factor of 18.1 in ωB97M-V, 19.8 in PBE0-D3(BJ) and 86.0 in r²SCAN-D4. As free-energy barriers, in ωB97M-V, 8 differences between them of over 0.2 eV (0.68 on average) were 29% off, and 100% had the right sign. So ωB97M-V missed our pass mark (tenfold, with differences under 50% off and 85% right in sign). No transition metal's rate was checked, nor the slowing at low pressure. These rates aren't in the simulation.", "Ir(Me-amd)(CO)2": {"fastest_at_400_°C": "Ir(Me-amd)(CO)2 → Ir(Me-amd)(CO) + CO", "log10 of a ceiling on the calculated channels' forward rate per second at 200, 300 and 400 °C": {"ωB97M-V": [-10.6, -5.5, -1.9], "PBE0-D3(BJ)": [-13.8, -8.2, -4.2], "r²SCAN-D4": [-14.9, -9.1, -5.0], "ωB97M(2)": [-12.5, -7.1, -3.3], "CCSD(T)": [-11.4, -6.2, -2.5]}}, "NH3": {"fastest_at_400_°C": "NH3 → NH2 + H", "log10 of a ceiling on the calculated channels' forward rate per second at 200, 300 and 400 °C": {"ωB97M-V": [-38.2, -29.6, -23.6], "PBE0-D3(BJ)": [-36.8, -28.6, -22.7], "r²SCAN-D4": [-36.3, -28.1, -22.3], "ωB97M(2)": [-38.4, -29.8, -23.8], "CCSD(T)": [-37.9, -29.4, -23.5]}}, "H2": {"fastest_at_400_°C": "H2 → 2 H", "log10 of a ceiling on the calculated channels' forward rate per second at 200, 300 and 400 °C": {"ωB97M-V": [-39.8, -31.6, -25.8], "PBE0-D3(BJ)": [-38.0, -30.1, -24.5], "r²SCAN-D4": [-39.4, -31.3, -25.6], "ωB97M(2)": [-39.8, -31.6, -25.8], "CCSD(T)": [-40.2, -31.9, -26.1]}}}}, "simulated_growth": {"about": "Simulated every 25 °C. Growth is the metal's atoms a nm² in the last cycle, and counts from 0.15. It's unlimited, as in chemical vapour deposition, if it's over 30 or if a dose of the precursor by itself still deposits over a quarter as much after 200 to 1,900 s of it, on the shared steps, which lack any traps or routes that this cycle's add. That deposit may then still be changing, by tenfold or more. What one reactant deposits otherwise is named at about that share, and etching is a net loss of the metal. Such rates assume an endless supply of gas. Self-limited growth needn't be saturated, since the cycle may clear the residues that stop a reactant by itself. A window is where growth is self-limited, the metal's share of the deposit is within 9 at.% of the film's, the precursor doesn't go on depositing with its residues, and no foreign solid is named. One is named only if it's favoured at the end of every dose (in unlimited growth, of the precursor's), among the elements and the incomplete set of compounds, nearly all binary, that were calculated. The face also has to hold over one atom a nm² of each of its foreign elements, even if only in whole ligands, so a solid may be favoured within a window too. Of several, the one that gains most for each of its atoms is named, though another may be more stable. Wherever growth passed those tests as self-limited, up to five cycles were also run with the precursor's dose 100 times as long, and likewise with that of any co-reactant with Al or Zn. The precursor's part of a deposit is its metal, and that co-reactant's is all the rest. Unless that part was then under 4.5 atoms a nm², or under 7.5 times the usual growth, whole runs followed with the dose 10 and 100 times as long, and one that swings gives its mean. A rise from one length to the next is steep if each usual dose's length adds over 0.15 atoms a nm², and over a quarter of the usual growth. Growth doesn't count as self-limited where that part passes 45 atoms a nm² (80 for the precursor on a metal, with a co-reactant of Si or B, or with one of Al or Zn where the precursor alone deposits under 0.15) with or after a steep rise, even if it then levels off. Where the hundredfold dose gave under 45, but over 13.5 and over 22.5 times the usual growth, a dose 1,000 times as long was run too, which counts only if its own rise is steep. All those runs start from the clean face, which a longer dose can poison sooner, so a rise can be missed. The amounts are given up to 400 °C, and not for the further runs. All four functionals put every checked deposition from a halide, a carbonyl or RuO4 too far uphill, by about half of its enthalpy's mean size, so a lack of growth, or etching, may be false even where they agree.", "doubt": "The precursor's carbon has no sink in the model's main runs, so any that stays shuts the face, and limits the growth by assumption. A lack of deposition by the precursor alone, or a window's upper end, is therefore no sign that it's stable. In the other limit, if its carbon can also become graphite with no barrier, which may be too easy, the precursor alone first goes on depositing at 175 °C in rev-vdW-DF2. Only bare C atoms and chains become graphite, so any other fragments can jam the face, and delay that by over 100 K. Growth counts as self-limited at 200 to 225 and 275 to 300 °C in rev-vdW-DF2; 275 to 550 °C in RPBE, though it's unlimited at a lower temperature. Only thresholds tell the two apart, so it may still rise in step with the dose. Whether rev-vdW-DF2 has a window rests on which adsorbates are assumed to crowd each other.", "rev-vdW-DF2": {"outcomes": {"50 to 100 °C": "no growth of Ir", "125 to 150 °C": "no growth of Ir, with solid C favoured", "175 °C": "unlimited growth, with solid C favoured", "200 to 225 °C": "self-limited growth, with solid C favoured", "250 °C": "growth; the deposit rises steeply with a longer dose of Ir(Me-amd)(CO)2, to several layers", "275 to 300 °C": "self-limited growth", "325 to 650 °C": "unlimited growth, with solid C favoured"}, "°C": [100, 150, 200, 250, 300, 350, 400], "Ir in a cycle": [0.023, 0.14, 1.2, 5.2, 20, 40, 180], "Ir from the precursor alone, with no sink for its carbon": [0.025, 0.022, 0.056, 0.21, 2.4, 26, 170], "Ir from the precursor alone, if its residues can form solids, and its carbon graphite, with no barrier": [0.025, 0.026, 0.55, 5.0, 35, 300, 1600], "atoms a nm² in a cycle with longer doses of Ir(Me-amd)(CO)2": {"200 °C": {"times as long": [1, 10, 100], "Ir": [1.2, 4.0, 26]}, "225 °C": {"times as long": [1, 10, 100], "Ir": [3.2, 8.6, 43]}, "250 °C": {"times as long": [1, 10, 100], "Ir": [5.2, 19, 46]}, "275 °C": {"times as long": [1, 10, 100], "Ir": [10, 32, 85]}, "300 °C": {"times as long": [1, 10, 100], "Ir": [20, 43, 220]}}, "C left in broken ligands by its first dose": [7.5, 12, 14, 8.9, 11, 11, 7.0], "at_150_°C_where_the_cycles_give_no_growth": {"left_on_each_nm2": {"CHNC(CH3)NC*": 3.4, "N*": 0.12}, "most_limiting_step": "Ir(Me-amd)(CO)2* → Ir(CH3NC(CH3)NCH2)(CO)2* + H*, in the dose and purge of Ir(Me-amd)(CO)2. Its barrier on the bare face is 0.47 eV. Made ten times faster both ways, it raises the growth a few cycles later from 0.14 to 0.46, the most of 18 tried that pile up no residue. Over the last 20 of 200 more cycles the mean growth is 0.43 with that haste, and 0.14 without."}}, "r²SCAN+rVV10": {"outcomes": {"50 to 125 °C": "no growth of Ir", "150 to 175 °C": "self-limited growth", "200 °C": "self-limited growth, with solid C favoured", "225 to 325 °C": "self-limited growth", "350 to 650 °C": "unlimited growth, with solid C favoured"}, "°C": [100, 150, 200, 250, 300, 350, 400], "Ir in a cycle": [0.054, 0.2, 0.44, 3.3, 6.0, 12, 33], "Ir from the precursor alone, with no sink for its carbon": [0.0091, 0.0076, 0.072, 0.11, 0.45, 3.7, 28], "Ir from the precursor alone, if its residues can form solids, and its carbon graphite, with no barrier": [0.0091, 0.008, 0.12, 1.4, 6.5, 52, 450], "atoms a nm² in a cycle with longer doses of Ir(Me-amd)(CO)2": {"200 °C": {"times as long": [1, 10, 100], "Ir": [0.44, 1.1, 4.5]}, "225 °C": {"times as long": [1, 10, 100], "Ir": [1.5, 3.0, 15]}, "250 °C": {"times as long": [1, 10, 100], "Ir": [3.3, 6.0, 25]}, "300 °C": {"times as long": [1, 10, 100], "Ir": [6.0, 14, 50]}, "325 °C": {"times as long": [1, 10, 100], "Ir": [9.3, 20, 110]}}, "C left in broken ligands by its first dose": [8.1, 9.5, 15, 13, 7.8, 12, 8.5], "at_125_°C_where_the_cycles_give_no_growth": {"left_on_each_nm2": {"CHNC(CH3)NC*": 3.3, "NH3*": 2.8, "H*": 1.7, "CO*": 0.48}}}, "optB88-vdW": {"outcomes": {"50 to 100 °C": "no growth of Ir", "125 °C": "no growth of Ir, with solid C favoured", "150 to 200 °C": "self-limited growth, with solid C favoured", "225 to 250 °C": "growth, with solid C favoured; the deposit rises steeply with a longer dose of Ir(Me-amd)(CO)2, to several layers", "275 °C": "growth; the deposit rises steeply with a longer dose of Ir(Me-amd)(CO)2, to several layers", "300 to 650 °C": "unlimited growth, with solid C favoured"}, "°C": [100, 150, 200, 250, 300, 350, 400], "Ir in a cycle": [0.058, 0.29, 2.1, 11, 57, 150, 400], "Ir from the precursor alone, with no sink for its carbon": [0.03, 0.064, 0.26, 1.4, 19, 120, 400], "Ir from the precursor alone, if its residues can form solids, and its carbon graphite, with no barrier": [0.03, 0.079, 0.9, 8.7, 76, 370, 1100], "atoms a nm² in a cycle with longer doses of Ir(Me-amd)(CO)2": {"150 °C": {"times as long": [1, 10, 100], "Ir": [0.29, 1.0, 5.2]}, "175 °C": {"times as long": [1, 10, 100], "Ir": [0.85, 2.5, 8.4]}, "200 °C": {"times as long": [1, 10, 100], "Ir": [2.1, 6.8, 46]}, "225 °C": {"times as long": [1, 10, 100], "Ir": [4.8, 20, 130]}, "250 °C": {"times as long": [1, 10, 100], "Ir": [11, 55, 230]}, "275 °C": {"times as long": [1, 10, 100], "Ir": [27, 120, 610]}}, "still_changing_in_the_last_cycle": "75 °C", "earlier_cycles_that_did_grow_where_the_last_doesn't,_if_ten_or_more": {"100 °C": 22, "125 °C": 23}, "C left in broken ligands by its first dose": [7.2, 12, 13, 9.6, 10, 10, 5.7], "at_125_°C_where_the_cycles_give_no_growth": {"left_on_each_nm2": {"CHNC(CH3)NC*": 3.4, "N*": 0.31, "NH*": 0.17}, "most_limiting_step": "Ir(Me-amd)(CO)2* → Ir(CH3NC(CH3)NCH2)(CO)2* + H*, in the dose and purge of Ir(Me-amd)(CO)2. Its barrier on the bare face is 0.52 eV. Made ten times faster both ways, it raises the growth a few cycles later from 0.11 to 0.3, the most of 10 tried that pile up no residue. Over the last 20 of 200 more cycles the mean growth is 0.28 with that haste, and 0.11 without."}}, "RPBE": {"outcomes": {"50 to 100 °C": "no growth of Ir", "125 °C": "no growth of Ir, with solid C favoured", "150 °C": "no growth of Ir", "175 to 250 °C": "unlimited growth, with solid C favoured", "275 to 350 °C": "self-limited growth, with solid C favoured", "375 to 550 °C": "self-limited growth", "575 to 650 °C": "growth; the deposit rises steeply with a longer dose of Ir(Me-amd)(CO)2, to several layers"}, "°C": [100, 150, 200, 250, 300, 350, 400], "Ir in a cycle": [0, 0.046, 0.34, 0.41, 0.53, 0.93, 2.4], "Ir from the precursor alone, with no sink for its carbon": [0, 0.019, 0.15, 0.12, 0.051, 0.049, 0.048], "Ir from the precursor alone, if its residues can form solids, and its carbon graphite, with no barrier": [0, 0.019, 0.22, 0.42, 1.0, 0.14, 0.14], "atoms a nm² in a cycle with longer doses of Ir(Me-amd)(CO)2": {"275 °C": {"times as long": [1, 10, 100], "Ir": [0.47, 2.1, 10]}, "300 °C": {"times as long": [1, 10, 100], "Ir": [0.53, 2.3, 10]}, "325 °C": {"times as long": [1, 10, 100], "Ir": [0.67, 2.7, 12]}, "350 °C": {"times as long": [1, 10, 100], "Ir": [0.93, 3.7, 15]}, "375 °C": {"times as long": [1, 10, 100], "Ir": [1.3, 5.0, 19]}, "400 °C": {"times as long": [1, 10, 100], "Ir": [2.4, 6.0, 23]}}, "still_changing_in_the_last_cycle": "100 °C", "C left in broken ligands by its first dose": [0.17, 0.79, 1.4, 1.4, 1.7, 1.2, 0.97], "at_150_°C_where_the_cycles_give_no_growth": {"left_on_each_nm2": {"CO*": 3.2, "CH*": 0.28, "CNH2*": 0.17, "CNH*": 0.15}, "most_limiting_step": "CO* → CO(g), in the dose and purge of NH3. Its barrier on the bare face is 1.80 eV. Made ten times faster both ways, it raises the growth a few cycles later from 0.046 to 0.15, the most of 11 tried that pile up no residue. Over the last 20 of 200 more cycles the mean growth is 0.16 with that haste, and 0.044 without."}}, "rev-vdW-DF2, if every adsorbate crowds every other": {"50 to 75 °C": "no growth of Ir", "100 °C": "no growth of Ir, with solid C favoured", "125 to 175 °C": "unlimited growth, with solid C favoured", "200 to 225 °C": "self-limited growth, with solid C favoured", "250 °C": "growth, with solid C favoured; the deposit rises steeply with a longer dose of Ir(Me-amd)(CO)2, to several layers", "275 to 650 °C": "unlimited growth, with solid C favoured"}}, "one_simulated_cycle": {"about": "Cycle 14 of rev-vdW-DF2's simulation at 275 °C, on each nm². Only the largest amounts are given.", "doses": [{"dose": "Ir(Me-amd)(CO)2", "gases_given_off_less_taken_up": {"CO(g)": 21, "H2(g)": 15, "Ir(Me-amd)(CO)2(g)": -10, "CH3NC(CH3)NCH2(g)": 5.2, "CH3CN(g)": 5.1, "HCN(g)": 2.8}, "left_after_its_purge": {"CH*": 1.5, "C*": 1.4, "CHCNCH*": 1.2, "CN*": 0.98, "CNH*": 0.11}}, {"dose": "NH3", "gases_given_off_less_taken_up": {"H2(g)": 16, "NH3(g)": -12, "HCN(g)": 7.5, "N2(g)": 0.14, "CH3CN(g)": 0.019}, "left_after_its_purge": {"N*": 5.8, "CN*": 0.24}}, {"dose": "H2", "gases_given_off_less_taken_up": {"H2(g)": -9.2, "NH3(g)": 6.1, "CH4(g)": 0.0081}, "left_after_its_purge": {"C*": 0.24}}]}, "simulated_window_up_to_400_°C": {"rev-vdW-DF2": "275 to 300 °C", "r²SCAN+rVV10": "150 to 175 and 225 to 325 °C", "optB88-vdW": "none", "RPBE": "375 to 400 °C", "agreement": "The functionals disagree on whether there is one.", "rev-vdW-DF2, if every adsorbate crowds every other": "none", "what the precursor's own deposition leaves of each window if its carbon can also become graphite with no barrier": {"rev-vdW-DF2": "none", "r²SCAN+rVV10": "150 to 175 and 225 °C", "RPBE": "375 to 400 °C"}, "caveat": "Within rev-vdW-DF2's window, a long dose of the precursor by itself favours solid C. It might go on decomposing on that solid, which the model can't show, so a real window may end far lower.", "solids_within_a_cycle": "At 275 °C rev-vdW-DF2 favours solid C after Ir(Me-amd)(CO)2, by 0.93 eV an atom. The model keeps such atoms on top, for another dose to remove, so a real film may be less pure, or that solid.", "self-limited growth, without the window's other conditions": {"rev-vdW-DF2": "200 to 225 and 275 to 300 °C", "r²SCAN+rVV10": "150 to 325 °C", "optB88-vdW": "150 to 200 °C", "RPBE": "275 to 400 °C"}}}